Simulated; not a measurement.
{"formula": "Ca2CoRuO6", "space_group": "P-1", "property": "relaxed structure and formation energy", "method": {"name": "r²SCAN+U (U = 2.3 eV on Co)", "program": "dft", "known_error": "On oxides and halides with a U in our tests, it missed measured formation enthalpies by 0.03 eV per atom and volumes by 1% on average. Its competing phases and elements may have used any of our builds. Put on one zero, their energies agreed within 0.13 meV per atom in nine of ten, but about one magnetic run in fifty ended in another state."}, "notes": ["A learned potential took the relaxation's first steps, and DFT finished it. No distortion of lower symmetry was looked for, except any that an order of spins or orbitals brings, so the crystal may be unstable against one.", "The hull is built from a list of measured and predicted phases of these elements, in the same method. Most of those were relaxed by a learned potential and then loosely by DFT, which in a few left the potential's cell as it was.", "The energies of the metals with a U, and of O₂, F₂ and Cl₂, each have a shift that is fitted to measured formation enthalpies.", "A label such as O1 counts that element's sites, in the structure's order.", "The formation energy is relative to fcc Ca, Co's fitted energy, hcp Ru and O₂'s fitted energy.", "A non-collinear magnetic order, of which none was calculated, may be lower.", "Its gap is called direct or indirect in the zone of the magnetic cell, which is 4 times as large as the crystal's primitive cell and folds its bands.", "The calculation leaves out spin–orbit coupling, which is strong on Ru, and can change or remove the moments, and with them the order and any gap.", "r²SCAN+U can choose the wrong magnetic order, or give one to a crystal that really has none."], "caution": "Some of these results are doubtful; see the notes after them.", "structure": {"cell": {"a": 5.36, "b": 5.391, "c": 5.386, "alpha": 119.05, "beta": 91.42, "gamma": 118.61}, "sites": [["Ca", "2i", 0.2639, 0.5177, 0.7645], ["Co", "1a", 0, 0, 0], ["Ru", "1f", 0.5, 0, 0.5], ["O", "2i", 0.1634, 0.9058, 0.6504], ["O", "2i", 0.3061, 0.512, 0.2047], ["O", "2i", 0.2996, 0.0031, 0.1968]], "relaxed_in": "r²SCAN+U (U = 2.3 eV on Co)", "before_relaxation": {"source": "a calculated one from the Alexandria database", "space_group": "P-1", "cell": {"a": 5.418, "b": 5.467, "c": 5.468, "alpha": 119.45, "beta": 90.97, "gamma": 118.9}, "sites": [["Ca", "2i", 0.2662, 0.5179, 0.7673], ["Co", "1a", 0, 0, 0], ["Ru", "1f", 0.5, 0, 0.5], ["O", "2i", 0.1618, 0.91, 0.6493], ["O", "2i", 0.3019, 0.5092, 0.2009], ["O", "2i", 0.3028, 0.007, 0.196]]}}, "values": {"formation_energy_eV_per_atom": -2.112, "energy_above_hull_meV_per_atom": 35, "band_gap_eV": 0.97, "gap_is_direct": false, "least_direct_gap_eV": 1.06, "density_g_per_cm3": 4.96, "volume_Å3_per_atom": 11.25, "magnetic_order": "antiferromagnetic", "kind_of_order_is_decided_in_this_method": false, "net_moment_μB_per_formula_unit": 0.0, "dimensions_of_bonding": 3, "is_polar": false, "nearest_neighbours_Å": {"Co–O": 1.89, "Ru–O": 1.94, "Ca–O": 2.29}, "neighbours": {"Ca": "12 O at 2.29 to 3.14 Å [distorted CaO₁₂ cuboctahedron]", "Co": "6 O (2 at 1.89 and 4 at 2.04 Å) [CoO₆ octahedron]", "Ru": "6 O at 1.94 Å [RuO₆ octahedron]", "O1": "1 Ru at 1.94 Å, 1 Co at 2.04 Å (Ru–O–Co 150°) and 3 Ca (1 at 2.29, 1 at 2.71 and 1 at 2.80 Å)", "O2": "1 Ru at 1.94 Å, 1 Co at 2.04 Å (Ru–O–Co 157°) and 4 Ca (2 at 2.39, 1 at 2.99 and 1 at 3.02 Å)", "O3": "1 Co at 1.89 Å, 1 Ru at 1.94 Å (Co–O–Ru 156°) and 2 Ca at 2.42 and 2.43 Å"}, "shortest_distances_of_other_pairs_Å": {"Ca–Ru": 3.26, "Ca–Co": 3.27, "Ca–Ca": 3.67, "Co–Ru": 3.75}, "lowest_mixture_of_other_formulas": [{"formula": "Ca4Ru2O9", "space_group": "P2_1/c", "share_of_atoms": 0.375, "formation_energy_eV_per_atom": -2.449, "structure_is_by_analogy": true}, {"formula": "CaCo2O4", "space_group": "Pmmn", "share_of_atoms": 0.35, "formation_energy_eV_per_atom": -1.879, "structure_is_from": "the Materials Project"}, {"formula": "Ca2Ru2O7", "space_group": "Ima2", "share_of_atoms": 0.275, "formation_energy_eV_per_atom": -2.077, "structure_is_by_analogy": true}], "energy_above_that_mixture_meV_per_atom": 35}, "notes_on_the_results": {"notes": ["A state with lower spins lies too close for these few starts to rule it out, so the kind of order isn't decided.", "Through its 12 O, Ca shares faces with 6 Ca, 4 Co and 4 Ru, and corners with 12 Ca. Through its 6 O, Co shares faces with 8 Ca, and corners with 6 Ru. Through its 6 O, Ru shares faces with 8 Ca, and corners with 6 Co.", "Another structure of this formula, one built by analogy with a form of Ca₂FeRuO₆, in space group P2_1/c, lies below the crystal.", "In its magnetic order, a distortion shifts atoms by up to 0.05 Å, which is averaged out in the structure that is given. Before that averaging, Co has 6 O at 1.89 to 2.06 Å.", "Occupations of the d shells' natural orbitals, out of 1 for each spin, with U = 2.3 eV on Co: Co, majority 1.00 × 3, 0.98 × 2 and minority 0.99, 0.37, 0.22, 0.20, 0.17.", "The electrons with a U may settle in several states, and this is the lowest that a search found in this cell.", "The crystal has moments on Ru, which has no U, and in our tests on such compounds the gap in r²SCAN+U was typically a third of HSE06's.", "In r²SCAN+U, a start with all its Co switched from high to low spin relaxes to about 67 meV per switched Co above the ground state, and to 51 in the best order found for the remaining spins. Any remaining spins were started parallel, so a start's first figure includes whatever that costs against their best order.", "In r²SCAN+U, a second search of the magnetic orders, which began from 0.1 μB on at least one Co, ends 5.1 meV per atom above the ground state. The balance between spin states depends strongly on the U, so the real crystal may be in another.", "Its competing phases had fewer starts in their searches, so one with Co may have a lower state too, which would raise the energy above the hull."]}, "run_times": {"relaxation_and_ground_state": ["The learned potential PET-OMat, first guess at the structure, which DFT may not use (10 atoms): 10 s on 4 vCPUs (AMD EPYC).", "r²SCAN+U single point, 6 runs (10 atoms): from 16 s (6×6×6 k-mesh, light settings) to 53 s (108 k-points, spin-polarised) on 4 vCPUs (AMD EPYC), summing to 3.0 min.", "r²SCAN+U single point, 20 runs (spin-polarised): from 11 s (10 atoms, 192 k-points, light settings) to 50 s (20 atoms, 196 k-points) on 16 vCPUs (AMD EPYC), summing to 6.7 min.", "r²SCAN+U search for the lowest filling of the orbitals, 6 runs (10 atoms, 3×3×3 k-mesh, spin-polarised, light settings): 80 s to 6.0 min each on 4 vCPUs, summing to 22 min.", "r²SCAN+U search for the lowest filling of the orbitals, 2 runs (spin-polarised, light settings): 70 s (40 atoms, 6 k-points) and 2.7 min (20 atoms, 12 k-points) on 16 vCPUs (Intel Xeon).", "r²SCAN+U relaxation, 5 runs (spin-polarised): from 21 s (10 atoms, 7×7×7 k-mesh, 2 steps) to 89 s (10 atoms, 7×7×7 k-mesh, 9 steps) on 16 vCPUs (AMD EPYC), summing to 4.1 min.", "r²SCAN+U relaxation, 24 runs (spin-polarised): from 18 s (10 atoms, 7×7×7 k-mesh, 2 steps) to 7.3 min (40 atoms, 96 k-points, 7 steps) on 16 vCPUs (Intel Xeon), summing to 38 min.", "r²SCAN+U relaxation (10 atoms, 210 k-points, spin-polarised, 10 steps): 7.5 min on 4 vCPUs (Intel Xeon).", "r²SCAN+U single point, 60 runs (spin-polarised): from 5 s (10 atoms, 108 k-points) to 3.1 min (40 atoms, 210 k-points) on 16 vCPUs, summing to 45 min.", "r²SCAN+U single point, 6 runs (10 atoms): from 14 s (6×6×6 k-mesh, light settings) to 50 s (108 k-points, spin-polarised) on 4 vCPUs (Intel Xeon), summing to 3.6 min.", "r²SCAN+U single point with band energies, 3 runs (40 atoms, 128 k-points, spin-polarised): from 92 s (bands at 30 k-points) to 5.1 min (bands at 52 k-points) on 16 vCPUs (Intel Xeon), summing to 8.8 min.", "Together these used 31 vCPU-hours."]}}